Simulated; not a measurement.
{"formula": "FeIrCuGa", "space_group": "F-43m", "property": "plasma frequency and Fermi velocity", "method": {"name": "r²SCAN", "program": "The DFT code and BoltzTraP2 26.3.1", "known_error": "In our tests on 28 metals, its plasma frequencies missed the measured ones by 13% in the median and were mostly too high, most of all in the magnets Fe and FeSn, at 1.7 and 2.6 times the measured."}, "notes": ["BoltzTraP2 interpolated the bands from 145 irreducible k-points. The sums over the Fermi surface are at 300 K, without spin–orbit coupling. The plasma frequency is Drude's, unscreened. All electrons are taken to have one mean free path λ, which isn't calculated. Correlations that make electrons heavier are left out.", "These are the figures of the magnetic order that is given, and can change much with that order.", "The remaining notes are on the crystal's structure and ground state.", "r²SCAN puts the magnetic metals Cr, Fe and Co too low in energy beside many of their compounds, so one that has been made can seem unstable, most of all where that element is among its competing phases.", "r²SCAN can give a metal moments that are too large, or that the real one lacks, and can choose the wrong order."], "values": {"plasma_frequency_eV": 5.28, "rms_fermi_velocity_1e5_m_per_s": 5.3, "resistivity_times_mean_free_path_1e-16_ohm_m2": 13.1, "spin_polarisation_of_current_percent": 91}, "structure": {"cell": {"a": 5.943}, "sites": [["Fe", "4a", 0, 0, 0], ["Ir", "4c", 0.25, 0.25, 0.25], ["Cu", "4d", 0.75, 0.75, 0.75], ["Ga", "4b", 0.5, 0.5, 0.5]], "relaxed_in": "r²SCAN", "starting_structure": "a calculated one from the Open Quantum Materials Database"}, "ground_state": {"method": "r²SCAN", "program": "dft", "energy_above_hull_meV_per_atom": 77, "magnetic_order": "ferromagnetic"}, "notes_on_the_results": {"notes": ["The mean plasma frequency is 5.15 eV for the majority spin and 1.15 eV for the minority spin, which add in squares. In these sums the two spins have 0.17 and 0.32 states per eV and atom, with root-mean-square velocities of 8.74 and 1.43 × 10⁵ m/s. With one relaxation time, the current's spin polarisation is 91%, in favour of the majority spin."]}, "run_times": {"this_property": ["r²SCAN single point with band energies, 3 runs (4 atoms, 16×16×16 k-mesh, spin-polarised): from 26 s (bands at 56 k-points) to 43 s (bands at 320 k-points) on 4 vCPUs (AMD EPYC), summing to 97 s.", "BoltzTraP2, band interpolation and Boltzmann transport, 2 runs (4 atoms, 5 bands): 11 s (56 irreducible k-points) and 11 s (145 irreducible k-points) on 4 vCPUs (AMD EPYC).", "Together these used 7.9 vCPU-minutes."]}}